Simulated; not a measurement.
{"formula": "Sc4CoRh2Zn", "space_group": "R-3m", "property": "relaxed structure and formation energy", "method": {"name": "r²SCAN", "program": "dft", "known_error": "On magnetic metals in our tests, it missed measured formation enthalpies by 0.08 eV per atom and volumes by 2% on average. Its competing phases and elements may have used any of our builds. Put on one zero, their energies agreed within 0.13 meV per atom in nine of ten, but about one magnetic run in fifty ended in another state."}, "notes": ["A learned potential took the relaxation's first steps, and DFT finished it. No distortion of lower symmetry was looked for, except any that an order of spins or orbitals brings, so the crystal may be unstable against one.", "The hull is built from a list of measured and predicted phases of these elements, in the same method. Most of those were relaxed by a learned potential and then loosely by DFT, which in a few left the potential's cell as it was.", "In our tests the cohesive energies of 22 transition metals missed by 0.4 eV per atom on average, and a compound carries its elements' errors in proportion.", "The states at the Fermi level are averaged over about 0.1 eV.", "A label such as Sc1 counts that element's sites, in the structure's order.", "Our list of phases has no other structure of this formula, so none was compared.", "r²SCAN puts the magnetic metals Cr, Fe and Co too low in energy beside many of their compounds, so one that has been made can seem unstable, most of all where that element is among its competing phases. In our tests, the formation energies of CoSb, Co₂P, Zr₂Co, HfCo₂, FeGe, FeSi and Cr₃Si lay about 0.1 to 0.2 eV per atom above measured ones, but those of Pt's alloys with Cr or Fe (CrPt₃, FePt, FePt₃ and Fe₃Pt) lay about as far below.", "r²SCAN can give a metal moments that are too large, or that the real one lacks, and can choose the wrong order."], "values": {"formation_energy_eV_per_atom": -0.683, "energy_above_hull_meV_per_atom": 43, "cohesive_energy_eV_per_atom": 4.83, "band_gap_eV": 0.0, "states_at_fermi_level_per_eV_per_atom": 0.39, "unenhanced_sommerfeld_coefficient_mJ_per_K2_per_mol_of_atoms": 0.93, "density_g_per_cm3": 6.3, "volume_Å3_per_atom": 16.8, "magnetic_order": "antiferromagnetic", "kind_of_order_is_decided_in_this_method": true, "net_moment_μB_per_formula_unit": 0.0, "dimensions_of_bonding": 3, "is_polar": false, "nearest_neighbours_Å": {"Sc–Co": 2.72, "Sc–Rh": 2.74, "Sc–Zn": 2.82}, "neighbours": {"Sc1": "1 Co at 2.72 Å, 4 Rh (3 at 2.76 and 1 at 2.87 Å), 3 Zn at 2.82 Å and 6 Sc (3 at 3.22 and 3 at 3.33 Å)", "Sc2": "4 Rh (1 at 2.74 and 3 at 2.82 Å), 3 Co at 2.77 Å, 1 Zn at 2.87 Å and 6 Sc (3 at 3.15 and 3 at 3.22 Å)", "Co": "8 Sc (2 at 2.72 and 6 at 2.77 Å) and 6 Rh at 3.23 Å", "Rh": "8 Sc at 2.74 to 2.87 Å, 3 Zn at 3.22 Å and 3 Co at 3.23 Å", "Zn": "8 Sc (6 at 2.82 and 2 at 2.87 Å) and 6 Rh at 3.22 Å"}, "lowest_mixture_of_other_formulas": [{"formula": "ScRh", "space_group": "Pm-3m", "share_of_atoms": 0.5, "formation_energy_eV_per_atom": -1.075, "structure_is_from": "the Materials Project"}, {"formula": "Sc2CoZn", "space_group": "P4/mmm", "share_of_atoms": 0.5, "formation_energy_eV_per_atom": -0.376, "structure_is_from": "Alexandria"}], "energy_above_that_mixture_meV_per_atom": 43}, "structure": {"cell": {"a": 4.559, "c": 22.402}, "sites": [["Sc", "6c", 0, 0, 0.1213], ["Sc", "6c", 0, 0, 0.3721], ["Co", "3a", 0, 0, 0], ["Rh", "6c", 0, 0, 0.2496], ["Zn", "3b", 0, 0, 0.5]], "relaxed_in": "r²SCAN", "before_relaxation": {"source": "a calculated one from the Alexandria database", "space_group": "R-3m", "cell": {"a": 4.572, "c": 22.426}, "sites": [["Sc", "6c", 0, 0, 0.1203], ["Sc", "6c", 0, 0, 0.3714], ["Co", "3a", 0, 0, 0], ["Rh", "6c", 0, 0, 0.2495], ["Zn", "3b", 0, 0, 0.5]]}}, "notes_on_the_results": {"notes": ["The formation energy is relative to hcp Sc (ferromagnetic in r²SCAN, unlike the real metal; the moments lower that metal by about 40 meV per Sc atom), ferromagnetic fcc Co (lower in r²SCAN than its usual form), fcc Rh and hcp Zn."]}, "run_times": {"relaxation_and_ground_state": ["The learned potential PET-OMat, first guess at the structure, which DFT may not use (8 atoms): 8 s on 4 vCPUs (Intel Xeon).", "r²SCAN single point, 3 runs (8 atoms): from 7 s (64 k-points, spin-polarised) to 14 s (392 k-points, spin-polarised, light settings) on 4 vCPUs, summing to 30 s.", "r²SCAN single point, 5 runs (spin-polarised): from 9 s (16 atoms, 196 k-points, light settings) to 26 s (16 atoms, 384 k-points) on 16 vCPUs (AMD EPYC), summing to 78 s.", "r²SCAN relaxation (8 atoms, 256 k-points, spin-polarised, 5 steps): 9 s on 16 vCPUs (Intel Xeon).", "r²SCAN single point with band energies (16 atoms, 384 k-points, bands at 276 k-points, spin-polarised): 59 s on 16 vCPUs (AMD EPYC).", "Together these used 41 vCPU-minutes."]}}